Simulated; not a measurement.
{"formula": "WRhZn", "space_group": "P4/nmm", "property": "optical response and colour of a metal", "method": {"name": "r²SCAN", "program": "dft", "known_error": "In our tests on 21 metals, its reflectance near 633 nm missed the measured one by 4 percentage points in the median, but by 19 to 28 in copper, TiN and AuAl₂, and in an earlier test by 38 in VN."}, "notes": ["The spectrum is that of independent particles, without local fields or spin–orbit coupling. The free electrons' damping isn't calculated, but taken as 0.1 eV. The transitions between bands are smeared by 0.1 eV, and their lifetimes, which would smooth peaks and dips, are left out.", "A reflectance is a flat surface's at normal incidence, and the colour is that of its mirror reflection in daylight. They and ε are means over polarisations. The film is free-standing and has that mean ε, and the sunlight is AM1.5G. The sphere is far smaller than the wavelength, and a value for a range is a mean over photon energy.", "The lowest plasmon is taken as the first energy at which ε₁ rises through zero with an ε₂ under 2, or under 5 if that zero is sharp. The strongest peak of energy loss can lie far higher. Over 8 eV ε₁ often grazes zero, so the plasmon can be many eV wide, and another zero could have counted. Its energy hasn't been tested against measurement."], "values": {"unscreened_plasma_energy_of_free_electrons_eV": 5.21, "least_unscreened_plasma_energy_over_polarisations_eV": 4.26, "polarisation_of_plasmon_and_onset": "across c", "lowest_plasmon_eV": 14.55, "interband_onset_eV": null, "reflectance_percent": {"450 nm": 58, "550 nm": 64, "633 nm": 64, "650 nm": 64}, "permittivity_at_633_nm": {"ε1": 1.6, "ε2": 40}, "interband_ε2": {"0.5 eV": 23, "0.75 eV": 28, "1 eV": 30, "1.25 eV": 38, "1.5 eV": 41, "2 eV": 38, "3 eV": 20, "5 eV": 14}, "colour_CIELAB": {"L*": 84, "a*": -1, "b*": 4, "C*": 4}, "sunlight_absorbed_by_an_opaque_piece_percent": 38, "daylight_through_a_10_nm_film_percent": 12, "width_of_hyperbolic_range_eV": 0.0, "absorption_of_a_small_sphere_in_water_um2_per_um3": {"400 to 700 nm": 9.7, "700 to 1350 nm": 3.2}, "mean_interband_ε2_from_800_to_2500_nm": 33}, "structure": {"origin_choice": 2, "cell": {"a": 2.788, "c": 11.059}, "sites": [["W", "2c", 0.25, 0.25, 0.0973], ["Rh", "2c", 0.25, 0.25, 0.738], ["Zn", "2c", 0.25, 0.25, 0.4174]], "relaxed_in": "r²SCAN", "starting_structure": "a calculated one from the Alexandria database"}, "ground_state": {"method": "r²SCAN", "program": "dft", "energy_above_hull_meV_per_atom": 99, "magnetic_order": "none"}, "notes_on_the_results": {"notes": ["The free electrons' plasma energy is 5.21 eV (5.6 across c and 4.3 along c). The plasmon is given for light polarised across c, where the crystal conducts best. That polarisation's ε₁ first rises through zero at 0.91 eV, but with an ε₂ of 16 that is too damped to count as a plasmon. The lowest zero that is sharp, or has little loss, is the plasmon at 14.55 eV.", "Up to 8 eV, the mean ε₂ of the transitions between bands has a local peak of 44 at 1.4 eV. For light polarised across c, the ε₂ of the transitions between bands is already over 1 at 0.3 eV, the lowest energy that is looked at, so no onset is given. A clear window, in which it stays under 1 just above the plasmon, is looked for only where the plasmon lies under 5 eV.", "At 633 nm, by axis, ε is 9.9 + 40i across c and −15 + 39i along c. Depending on the polarisation, it reflects 61% across c and 71% along c, a contrast of 9 points by the unrounded values.", "The absorption of a small sphere of it in water has no strong, clear peak between 0.5 and 5 eV, but rises to 38 μm² per μm³ by 5 eV. The sphere's plasmon needs ε₁ near −3.5 and a small ε₂.", "From 1.38 eV to 2.34 eV, ε₁ is negative for one polarisation and positive for another, and that is the widest of several such stretches. But to count as hyperbolic it has to be larger in size than ε₂ in both, and no such range is 0.05 eV wide. Within that stretch it comes nearest at 1.91 eV, where ε is 13 + 40i across c and −14 + 42i along c."]}, "run_times": {"this_property": ["r²SCAN single point with independent-particle optics (6 atoms, 676 k-points, 338-point k-mesh for the optics, 92 bands, k·p interpolation between the k-points): 92 s on 4 vCPUs (AMD EPYC)."]}}